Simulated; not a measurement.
{"formula": "Li2AgThCl8", "space_group": "P-1", "property": "band gap", "method": {"name": "HSE06, without phonons or spin–orbit coupling, but for the values that name the coupling", "program": "dft", "known_error": "We have no test on such magnets, and in our tests on 44 magnetic insulators of 3d metals HSE06 missed the measured gap by 0.7 eV on average."}, "notes": ["Whether the gap is direct is judged in the zone of the magnetic cell, which is twice as large as the crystal's primitive cell and folds its bands.", "That is with the moments along c, and is only an estimate, since a magnet's band edges may be other states in the two methods.", "The remaining notes are on the crystal's structure and ground state.", "r²SCAN+rVV10 can choose the wrong magnetic order, or give one to a crystal that really has none."], "caution": "The crystal's structure or ground state is in some doubt; see the notes after the results.", "structure": {"cell": {"a": 6.054, "b": 6.279, "c": 7.701, "alpha": 87.94, "beta": 88.17, "gamma": 85.14}, "sites": [["Li", "2i", 0.4934, 0.4888, 0.2317], ["Ag", "1a", 0, 0, 0], ["Th", "1b", 0, 0, 0.5], ["Cl", "2i", 0.2299, 0.1624, 0.7588], ["Cl", "2i", 0.2644, 0.1727, 0.2605], ["Cl", "2i", 0.2703, 0.6435, 0.5041], ["Cl", "2i", 0.2582, 0.672, 0.0023]], "relaxed_in": "r²SCAN+rVV10", "starting_structure": "a calculated one from the Alexandria database"}, "values": {"band_gap_eV": 1.56, "gap_type": "indirect", "least_direct_gap_eV": 1.6, "band_gap_with_spin_orbit_eV": 1.56, "sizes_of_the_largest_moments_within_atomic_spheres_μB": {"Ag": 0.41, "Cl": 0.13}}, "ground_state": {"method": "r²SCAN+rVV10", "program": "dft", "energy_above_hull_meV_per_atom": 77, "band_gap_eV": 0.62, "band_gap_with_spin_orbit_eV": 0.61, "magnetic_order": "antiferromagnetic"}, "notes_on_the_results": {"notes": ["Spin–orbit coupling doesn't change the gap in r²SCAN+rVV10 on this structure, and so is taken not to change HSE06's.", "The remaining notes are on the crystal's structure and ground state.", "The crystal's relaxation moved far from the starting structure.", "Started from a learned potential's guess instead, DFT relaxes the crystal into another form, with space group P-1 and 25.30 Å³ per atom, which is 4 meV per atom lower."]}, "run_times": {"this_property": ["HSE06 single point with band energies (24 atoms, 18 k-points, bands at 12 k-points, spin-polarised): 79 s on 32 vCPUs (Intel Xeon)."]}}